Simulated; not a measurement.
{"formula": "AgCoO2", "space_group": "P6_3/mmc", "property": "quasiparticle band gap", "method": {"name": "G₀W₀ from r²SCAN with the DFT code's correction for the incomplete basis, without phonons or spin–orbit coupling, but for the values that name the coupling", "program": "The DFT code, with the basis correction from", "known_error": "In our tests on 9 compounds of Fe, Co or Ni, G₀W₀ from r²SCAN with the basis correction and the self-energy's diagonal alone missed 9 measured band gaps by 0.3 eV on average (by 35% in the median) and by 0.4 at worst, and was too wide in 8 and too narrow in 1. Spin–orbit coupling was included in 7 of those tests."}, "notes": ["If the gap lies between d levels of Co, it is among the least sure in GW, and can change by over 0.5 eV with the functional that GW starts from.", "For the gap with spin–orbit coupling, each band edge is moved as the coupling moves it in r²SCAN.", "Coordinates of k are in the reciprocal axes of the conventional cell."], "structure": {"cell": {"a": 2.867, "c": 24.508}, "sites": [["Ag", "2a", 0, 0, 0], ["Ag", "2c", "1/3", "2/3", 0.25], ["Co", "4f", "1/3", "2/3", 0.625], ["O", "4e", 0, 0, 0.0858], ["O", "4f", "1/3", "2/3", 0.1642]], "relaxed_in": "r²SCAN+U (U = 2.3 eV on Co)", "starting_structure": "a calculated one from the Materials Project"}, "values": {"band_gap_eV": 1.68, "gap_type": "indirect", "valence_top_at": "K", "conduction_bottom_at": "near k = (0.31, 0, 0)", "least_direct_gap_eV": 1.84, "least_direct_gap_at": "near k = (0.29, 0, 0)", "numerical_error_eV": 0.27, "quasiparticle_weight_at_valence_top": 0.67, "quasiparticle_weight_at_conduction_bottom": 0.71, "gap_between_the_same_states_in_r²SCAN_eV": 1.09, "gap_between_the_same_states_with_bare_exchange_eV": 13.7, "band_gap_with_spin_orbit_eV": 1.68, "least_direct_gap_with_spin_orbit_eV": 1.84}, "ground_state": {"method": "r²SCAN+U", "program": "dft", "energy_above_hull_meV_per_atom": 0, "band_gap_eV": 1.73, "magnetic_order": "none"}, "notes_on_the_results": {"notes": ["G₀W₀ starts from r²SCAN without the U, whose gap on this structure is 1.09 eV.", "In r²SCAN+U the valence-band top is at a point near k = (0.29, 0.26, 0), where G₀W₀'s band is too near its own top to tell which is higher.", "On 64 k-points, with the screening and the empty bands cut off at 100 eV, G₀W₀'s gap is an unconverged 1.60 eV between the final edge states. Extrapolating the mesh, from 36 and 64 points, changes that by −0.01 eV. The DFT code's own correction for the incomplete basis, taken from two further runs on that finer mesh, one without it and one with it and with the program's own choice of bands and screening cutoff, changes it by +0.08 eV. An edge lies between the mesh's points, where the correction is interpolated. The numerical error is about ±0.27 eV, mostly from the basis. The basis's share of that error isn't measured for this crystal, but is taken as 40% of the correction, and at least 0.25 eV.", "The compact d levels of Ag and Co converge very slowly with the basis in GW, so where they form a band edge, the gap rests on the DFT code's correction for that basis, and may be off by a few tenths of an eV. Its accuracy isn't established for Co, where the error may be larger.", "Spin–orbit coupling changes r²SCAN's gap by under 0.02 eV.", "As is usual, this G₀W₀ takes only the self-energy's diagonal, and linearises the quasiparticle equation. The weights Z are from the runs without the basis correction.", "The DFT code gives the quasiparticle levels and their correction for the basis, and our own scripts extrapolate them in k-points and interpolate them onto a denser mesh of k-points."]}, "run_times": {"this_property": ["G₀W₀@r²SCAN quasiparticle energies with their ground state (16 atoms, 36 k-points, 492 bands, 100 eV screening cutoff): 52 s on 4 vCPUs (Intel Xeon).", "G₀W₀@r²SCAN quasiparticle energies with their ground state (16 atoms, 64 k-points, 492 bands, 100 eV screening cutoff): 34 s on 16 vCPUs (Intel Xeon).", "r²SCAN+U single point with band energies, 2 runs (16 atoms, 338 k-points): 13 s (bands at 6 k-points) and 18 s (bands at 13 k-points) on 4 vCPUs.", "G₀W₀@r²SCAN quasiparticle energies without the basis correction, with their ground state (16 atoms, 64 k-points, 492 bands, 100 eV screening cutoff): 62 s on 4 vCPUs (Intel Xeon).", "G₀W₀@r²SCAN quasiparticle energies with the basis correction, with their ground state (16 atoms, 64 k-points, 364 bands, 100 eV screening cutoff): 84 s on 4 vCPUs (Intel Xeon).", "r²SCAN single point, 2 runs (16 atoms): 5 s (64 k-points) and 22 s (338 k-points) on 4 vCPUs (AMD EPYC).", "r²SCAN single point with band energies, 3 runs (16 atoms, 64 k-points): from 8 s (bands at 7 k-points) to 15 s (bands at 54 k-points) on 4 vCPUs, summing to 36 s.", "r²SCAN+SOC single point with band energies (16 atoms, 64 k-points, with a search for the band edges over many further k-points): 17 s on 16 vCPUs (Intel Xeon).", "Together these used 33 vCPU-minutes."]}}